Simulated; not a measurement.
{"formula": "CuIn4SbS8", "space_group": "R3m", "property": "plasma frequency and Fermi velocity", "method": {"name": "r²SCAN", "program": "The DFT code and BoltzTraP2 26.3.1", "known_error": "In our tests on 28 metals, its plasma frequencies missed the measured ones by 13% in the median and were mostly too high, most of all in the magnets Fe and FeSn, at 1.7 and 2.6 times the measured."}, "notes": ["The remaining notes are on the crystal's structure and ground state.", "r²SCAN puts Cu's and Ag's filled d levels too high, so such a compound's gap is typically 0.6 to 1.1 eV too narrow, and can close."], "caution": "Some of these results are doubtful; see the notes after them.", "values": {"plasma_frequency_eV": null, "rms_fermi_velocity_1e5_m_per_s": null, "resistivity_times_mean_free_path_1e-16_ohm_m2": null}, "structure": {"cell": {"a": 7.677, "c": 18.635}, "sites": [["Cu", "3a", 0, 0, 0], ["In", "3a", 0, 0, 0.2478], ["In", "9b", 0.1744, 0.8256, 0.4564], ["Sb", "3a", 0, 0, 0.6308], ["S", "3a", 0, 0, 0.3829], ["S", "3a", 0, 0, 0.8722], ["S", "9b", 0.1666, 0.8334, 0.7108], ["S", "9b", 0.1738, 0.8262, 0.201]], "relaxed_in": "r²SCAN", "starting_structure": "a calculated one from the Alexandria database"}, "ground_state": {"method": "r²SCAN", "program": "dft", "energy_above_hull_meV_per_atom": 39, "magnetic_order": "none"}, "notes_on_the_results": {"notes": ["BoltzTraP2 interpolated the bands from 189 irreducible k-points. The sums over the Fermi surface are at 300 K, without spin–orbit coupling. The plasma frequency is Drude's, unscreened. All electrons are taken to have one mean free path λ, which isn't calculated. Correlations that make electrons heavier are left out. The figures below failed a check, so they are only a guide, and aren't given as values.", "The plasma frequency is 0.24 eV in the ab plane and 0.26 along c, with a root mean square of 0.25. The root-mean-square velocity is 2.12 × 10⁵ m/s. On their own k-mesh, these sums have 0.012 states per eV and atom at the Fermi level.", "The resistivity times λ is 2200 × 10⁻¹⁶ Ω m² in the ab plane and 1900 along c, with a harmonic mean of 2100. A product of over 999 isn't given as a value, since it is only rough, and the k-mesh's noise can make it far too low.", "With under 0.02 states per eV and atom at the Fermi level the sums are unsure, since the k-meshes may miss or misjudge such small pockets of carriers. The valence and conduction bands overlap by next to nothing, if at all, so the number of carriers depends strongly on the temperature."]}, "run_times": {"this_property": ["r²SCAN single point with band energies, 5 runs (14 atoms, 5×5×5 k-mesh): from 12 s (bands at 32 k-points) to 41 s (bands at 320 k-points) on 16 vCPUs (AMD EPYC), summing to 2.0 min.", "BoltzTraP2, band interpolation and Boltzmann transport, 3 runs (14 atoms, 2 bands): from 2 s (32 irreducible k-points) to 2 s (189 irreducible k-points) on 4 vCPUs (Intel Xeon), summing to 6 s.", "Together these used 33 vCPU-minutes."]}}